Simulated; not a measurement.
{"formula": "La2CoGeO6", "space_group": "P2_1/c", "property": "effective masses", "method": {"name": "r²SCAN+U without spin–orbit coupling or phonons, as the bare bands' conductivity masses, averaged over each edge's carriers at 300 K", "program": "The DFT code and BoltzTraP2 26.3.1"}, "notes": ["A carrier's mass is the harmonic mean over directions.", "The distance to the next band is the least at one k-point, among the states within 0.1 eV of the edge.", "The masses are averaged over magnetic domains.", "The moments are held in their order, which a real crystal may have lost at 300 K. Another order, even of nearly the same energy, can halve or double a heavy mass.", "Values are capped at 50 mₑ. A heavier mass is only rough, and the interpolation's noise can make it far too light.", "These masses can depend strongly on the U, and with the same U two codes differed by a quarter in one of our tests. Real carriers in such a crystal may hop as small polarons, which are left out.", "The remaining notes are on the crystal's structure and ground state.", "In our tests on oxides, the gap in r²SCAN with a U missed measured ones by 0.5 eV on average, and was about as often too wide as too narrow.", "r²SCAN+U can choose the wrong magnetic order, or give one to a crystal that really has none."], "caution": "Some of these results are doubtful; see the notes after them.", "values": {"electron_mass_mₑ": "over 50", "electron_masses_by_direction_mₑ": {"at 17° from a": "over 50", "across that direction": "over 50"}, "electron_density_of_states_mass_mₑ": 27, "effective_density_of_conduction_states_at_300_K_per_cm3": 3.5e+21, "distance_to_the_next_conduction_band_of_its_spin_eV": 0.0, "hole_mass_mₑ": 3.5, "hole_masses_by_direction_mₑ": {"at 11° from the normal to the ab plane": 2.4, "along b": 3.7, "at 11° from a": 5.3}, "hole_density_of_states_mass_mₑ": 3.5, "effective_density_of_valence_states_at_300_K_per_cm3": 1.6e+20, "distance_to_the_next_valence_band_of_its_spin_eV": 0.01}, "structure": {"cell": {"a": 5.538, "b": 5.543, "c": 9.548, "beta": 125.14}, "sites": [["La", "4e", 0.2569, 0.0307, 0.7504], ["Co", "2a", 0, 0, 0], ["Ge", "2d", 0.5, 0, 0.5], ["O", "4e", 0.1887, 0.0123, 0.2625], ["O", "4e", 0.2722, 0.7087, 0.0386], ["O", "4e", 0.3344, 0.2307, 0.0404]], "relaxed_in": "r²SCAN+U (U = 2.3 eV on Co)", "starting_structure": "a calculated one from the Alexandria database"}, "ground_state": {"method": "r²SCAN+U", "program": "dft", "energy_above_hull_meV_per_atom": 0, "magnetic_order": "antiferromagnetic"}, "notes_on_the_results": {"notes": ["Electrons: 100 mₑ at 17° from a and 160 across that direction, with a harmonic mean of 140. Their density-of-states mass, with all bands and valleys, is 27.0 mₑ. At the edge's own wavevector, the next band of its spin lies 0.03 eV higher. Among the states within 0.1 eV of the edge, that vertical distance falls to zero.", "The magnetic cell is twice as large as the crystal's primitive cell. That folds the bands, so the next band can be the same one, brought from another wavevector."], "on_the_method": {"known_error": "We have no test on magnets or on bands as narrow as its electrons' and holes', whose masses depend strongly on the functional and the U, and whose real carriers often hop as small polarons."}}, "run_times": {"this_property": ["r²SCAN+U single point with band energies, 7 runs (40 atoms, 96 k-points, spin-polarised): from 2.8 min (bands at 56 k-points) to 5.5 min (bands at 294 k-points) on 16 vCPUs (AMD EPYC), summing to 28 min.", "BoltzTraP2, band interpolation and Boltzmann transport (40 atoms, 16 bands, 466 irreducible k-points): 7 s on 4 vCPUs (AMD EPYC).", "Together these used 7.4 vCPU-hours."]}}